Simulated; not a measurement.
{"material": "amorphous SiO₂/largely crystalline HfO₂ with an oxide layer of 50% Al and 50% Ra", "family": "dipole layers between amorphous silica and largely crystalline hafnia", "design": {"dopant": "Ra", "codopant": "Al", "share": 50}, "added_cations_1e14_per_cm2": {"Al": 3.63, "Ra": 3.63}, "method": "Learned potentials made this structure. NEP89 quenched the two films, and PET-MAD relaxed them, and then, with every mass set to 25 u, melted the middle of the stack at 5000 K, held it at 3200 K for 4.5 ps, cooled it to 1400 K in 9 ps and then to 100 K, and relaxed it. r²SCAN at 500 eV (PAW, Γ point, dipole correction) then relaxed it for up to 12 steps, towards 0.12 eV/Å. Atoms tagged 0 stayed where the potentials put them, and those tagged 2 moved as one body. The undoped stacks' and crystalline oxides' values were calculated beforehand in the DFT code, with the same PAW files. A threshold shift is the vacuum step of a blank, which is the same stack with a layer of HfO₂, less this stack's.", "check_against_measurements": "This method missed its check: for six elements, differences between mean shifts were 0.32 V off, where 0.25 was allowed and predicting no change gives 0.44. That supports a large change's direction, and not its size. The other quantities are unchecked. Measured with Al alone, in other stacks: +40 mV for each 10¹⁴/cm² (Suarez-Segovia et al., IEEE Electron Device Letters), and +0.12 V for 0.56 nm of its oxide (Zheng et al., IEEE Transactions on Electron Devices, 2022). No measured shift was compared for Ra.", "limits": "There is no silicon channel, gate metal or fixed charge, and the layer was put at the interface by hand. The potentials have no explicit long-range electrostatics. PET-MAD's energies favour large dipoles more than r²SCAN's do, so it probably exaggerates differences between layers. The slab's free faces can set its gap. The melt's height is fixed by an assumed volume for each oxide, which the added thickness mostly repeats.", "note": "This is one small glass. Its step scatters from glass to glass by 0.6 to 1.2 V, depending on the layer, so only the mean of many is a prediction. A state's shares are as the DFT code divides it among the atoms, and another division would give other shares.", "zero_of_the_shifts": "The blank only adds HfO₂ to HfO₂, which should shift nothing, yet its vacuum step lies 0.26 ± 0.05 V from that of the stack with no layer, for an unknown cause. So the zero of these shifts is unsure by about that much, and those from the blank were mostly more negative than the measured ones.", "threshold_shift_of_all_cells_V": {"mean": -0.494, "standard_error": 0.077, "cells": 127, "mean_from_the_stack_with_no_layer": -0.227}, "r2SCAN": {"vacuum_step_hafnia_less_silica_eV": -0.393, "slab_gap_eV": 4.026, "highest_filled_state_shares": {"Si": 0.0, "O": 0.91, "Hf": 0.03, "Ra": 0.06, "Al": 0.0}, "lowest_empty_state_shares": {"Si": 0.07, "O": 0.62, "Hf": 0.07, "Ra": 0.22, "Al": 0.02}, "threshold_shift_V": -0.98, "largest_force_left_eV_per_angstrom": 0.804, "dopants": {"Al": {"effective_coordination_number": 4.45, "oxygen_bond_angstrom": 1.826, "share_of_its_oxygens_on_Si": 0.33, "share_of_its_oxygens_on_Hf": 0.6}, "Ra": {"effective_coordination_number": 6.47, "oxygen_bond_angstrom": 2.902, "share_of_its_oxygens_on_Si": 0.48, "share_of_its_oxygens_on_Hf": 0.56}}, "Si_O_Si_bridges": 44, "oxygens_on_one_Si": 8, "O_O_bonds": 0}, "structure_from_the_learned_potentials": {"cell_angstrom": [10.5, 10.5, 29.0], "elements": "Si Si Si O Si O Si O O O O Si Si Si Si O O Si O Si Si O O Si O Si O O Si O O Si O Si O Si Si O Si Si Si O O O O O O O O Si O O O O Si O O O O O O O O O O O O O O O O O O Hf Hf O O O O O O O O O Hf O O O O O O O O Hf O O O Hf O Hf O O Hf O Hf Hf Hf O O O Hf O O Hf Hf O O Hf O O Hf Hf O O O Hf Hf O O Hf Hf O Hf O O O O Hf Hf O O Hf O O Ra O O O Ra O Ra Al Al Al Ra Al O O O O O O", "tags": "101111000111011101011101101001101000010001110000010101001001000001010111211112112111222122212111221211221122222222112222112121111211212112121221111111111111111111", "positions_angstrom": [[2.839, 6.967, 11.096], [4.583, 10.281, 6.073], [5.542, 6.128, 10.989], [0.94, 0.27, 11.176], [9.507, 8.034, 14.27], [8.36, 3.875, 10.045], [7.96, 3.932, 8.458], [3.571, 0.845, 5.315], [2.392, 4.998, 7.577], [4.567, 1.196, 14.15], [5.891, 6.894, 9.622], [8.436, 6.468, 11.838], [2.43, 1.911, 5.832], [4.748, 0.944, 12.536], [4.388, 3.255, 10.364], [3.063, 0.519, 9.752], [4.439, 0.126, 7.676], [1.774, 4.2, 11.724], [9.932, 1.533, 7.331], [9.164, 3.672, 11.461], [9.907, 10.338, 10.776], [4.308, 6.793, 11.843], [4.771, 2.489, 8.853], [2.434, 10.184, 10.996], [5.325, 4.562, 10.636], [3.667, 1.329, 8.477], [3.199, 6.459, 9.601], [2.744, 3.464, 5.404], [8.448, 7.494, 6.63], [8.991, 7.67, 12.782], [3.424, 0.0, 12.255], [3.612, 7.319, 6.36], [2.21, 3.698, 13.157], [7.721, 10.218, 5.891], [0.664, 5.128, 5.711], [2.115, 6.365, 8.408], [6.062, 6.389, 8.098], [8.501, 2.496, 12.335], [2.249, 4.91, 5.952], [8.604, 1.15, 8.185], [9.87, 1.815, 5.727], [2.823, 3.699, 10.51], [10.177, 8.885, 10.104], [8.839, 6.703, 10.304], [9.361, 3.34, 5.39], [0.924, 1.578, 5.262], [7.606, 2.42, 8.0], [9.434, 7.773, 7.907], [8.337, 8.736, 5.589], [9.926, 7.484, 9.384], [4.711, 6.505, 7.238], [4.695, 2.267, 11.607], [7.852, 10.403, 7.504], [9.01, 10.312, 12.09], [9.651, 4.77, 6.133], [9.295, 4.494, 7.706], [0.707, 6.52, 9.183], [6.132, 10.405, 5.546], [3.072, 6.178, 5.304], [8.914, 5.033, 12.383], [4.128, 8.732, 5.774], [7.008, 7.414, 7.323], [8.808, 6.131, 5.799], [6.715, 4.896, 8.088], [2.352, 7.602, 7.369], [1.815, 5.896, 11.754], [8.712, 0.802, 5.148], [2.402, 8.533, 11.008], [2.51, 1.845, 7.459], [9.149, 0.803, 9.676], [6.8, 6.428, 12.005], [0.282, 3.681, 11.244], [8.658, 1.67, 23.779], [3.087, 6.956, 19.711], [8.312, 10.349, 19.76], [9.795, 8.736, 19.978], [5.855, 1.717, 16.471], [8.628, 3.421, 21.824], [2.0, 1.646, 19.988], [8.754, 9.264, 15.009], [0.973, 8.656, 23.852], [4.546, 8.662, 20.165], [1.618, 10.337, 18.227], [4.498, 5.25, 20.071], [4.782, 5.158, 22.309], [8.661, 8.662, 23.788], [8.625, 10.409, 21.832], [0.943, 5.215, 16.468], [5.902, 3.412, 22.012], [3.412, 1.663, 23.791], [8.631, 6.92, 21.823], [4.503, 1.718, 20.177], [0.658, 6.915, 22.023], [3.114, 3.398, 19.747], [4.4, 3.461, 18.195], [7.204, 5.248, 19.886], [3.413, 8.653, 23.779], [7.372, 6.911, 23.405], [10.183, 8.815, 17.325], [10.038, 5.166, 22.31], [6.958, 3.555, 18.127], [2.002, 5.154, 19.876], [7.366, 3.416, 23.405], [3.379, 6.892, 21.831], [8.346, 6.869, 19.621], [3.146, 10.453, 19.769], [10.038, 8.661, 22.322], [3.372, 10.415, 21.834], [3.373, 3.403, 21.825], [3.411, 5.149, 23.785], [10.038, 1.664, 22.317], [0.971, 1.664, 23.847], [0.968, 5.164, 23.843], [7.369, 10.413, 23.413], [5.756, 8.693, 18.489], [7.485, 1.056, 14.486], [0.65, 3.414, 22.026], [2.123, 10.41, 23.422], [6.222, 8.659, 23.836], [0.651, 10.411, 22.039], [8.278, 3.497, 19.723], [5.705, 5.282, 18.264], [6.217, 5.162, 23.834], [9.0, 6.714, 15.175], [8.658, 5.17, 23.776], [0.53, 4.965, 18.516], [5.672, 1.874, 18.395], [7.242, 1.591, 19.728], [9.693, 3.372, 18.287], [2.121, 6.906, 23.416], [0.047, 6.963, 16.458], [5.372, 9.438, 15.697], [4.781, 1.663, 22.314], [7.173, 8.672, 19.995], [6.219, 1.669, 23.838], [9.786, 1.408, 20.061], [4.606, 10.462, 18.277], [4.789, 8.657, 22.312], [0.52, 1.664, 18.47], [5.897, 10.413, 22.028], [1.726, 3.257, 18.101], [2.122, 3.41, 23.413], [5.904, 6.908, 22.014], [6.899, 7.035, 18.05], [2.744, 9.772, 15.654], [7.629, 9.98, 17.807], [2.041, 8.715, 20.077], [1.401, 7.131, 18.25], [6.306, 7.215, 14.837], [0.593, 8.06, 14.695], [8.229, 3.245, 15.696], [5.928, 0.566, 15.169], [9.01, 9.968, 16.621], [0.732, 8.757, 18.834], [3.21, 3.996, 15.414], [7.818, 0.896, 12.745], [9.403, 6.225, 17.97], [6.193, 0.276, 12.302], [9.746, 5.152, 20.202], [9.866, 0.987, 16.914], [4.344, 7.148, 18.106], [5.53, 5.224, 16.267]]}, "structure_after_r2SCAN": {"cell_angstrom": [10.5, 10.5, 29.0], "elements": "Si Si Si O Si O Si O O O O Si Si Si Si O O Si O Si Si O O Si O Si O O Si O O Si O Si O Si Si O Si Si Si O O O O O O O O Si O O O O Si O O O O O O O O O O O O O O O O O O Hf Hf O O O O O O O O O Hf O O O O O O O O Hf O O O Hf O Hf O O Hf O Hf Hf Hf O O O Hf O O Hf Hf O O Hf O O Hf Hf O O O Hf Hf O O Hf Hf O Hf O O O O Hf Hf O O Hf O O Ra O O O Ra O Ra Al Al Al Ra Al O O O O O O", "tags": "101111000111011101011101101001101000010001110000010101001001000001010111211112112111222122212111221211221122222222112222112121111211212112121221111111111111111111", "positions_angstrom": [[2.822, 6.899, 11.111], [4.583, 10.281, 6.073], [5.513, 6.134, 10.942], [1.031, 0.236, 11.193], [9.305, 8.656, 13.717], [8.298, 3.911, 10.044], [7.96, 3.932, 8.458], [3.571, 0.845, 5.315], [2.392, 4.998, 7.577], [4.59, 1.52, 13.97], [5.868, 6.954, 9.602], [8.378, 6.52, 11.706], [2.43, 1.911, 5.832], [4.906, 0.996, 12.472], [4.412, 3.248, 10.31], [3.069, 0.461, 9.709], [4.439, 0.126, 7.676], [1.752, 4.045, 11.675], [9.932, 1.533, 7.331], [9.173, 3.754, 11.422], [9.967, 10.388, 10.779], [4.307, 6.797, 11.83], [4.771, 2.489, 8.853], [2.518, 10.126, 10.977], [5.276, 4.597, 10.541], [3.667, 1.329, 8.477], [3.192, 6.434, 9.604], [2.744, 3.464, 5.404], [8.448, 7.494, 6.63], [8.713, 7.969, 12.345], [3.582, 0.019, 12.167], [3.612, 7.319, 6.36], [2.044, 3.335, 13.073], [7.721, 10.218, 5.891], [0.664, 5.128, 5.711], [2.115, 6.365, 8.408], [6.062, 6.389, 8.098], [8.51, 2.622, 12.328], [2.249, 4.91, 5.952], [8.604, 1.15, 8.185], [9.87, 1.815, 5.727], [2.833, 3.593, 10.475], [10.135, 8.903, 10.13], [8.771, 6.654, 10.149], [9.361, 3.34, 5.39], [0.924, 1.578, 5.262], [7.606, 2.42, 8.0], [9.434, 7.773, 7.907], [8.337, 8.736, 5.589], [9.913, 7.502, 9.382], [4.711, 6.505, 7.238], [4.923, 2.231, 11.444], [7.852, 10.403, 7.504], [9.187, 10.516, 12.166], [9.651, 4.77, 6.133], [9.295, 4.494, 7.706], [0.725, 6.568, 9.208], [6.132, 10.405, 5.546], [3.072, 6.178, 5.304], [9.054, 5.172, 12.306], [4.128, 8.732, 5.774], [7.008, 7.414, 7.323], [8.808, 6.131, 5.799], [6.715, 4.896, 8.088], [2.352, 7.602, 7.369], [1.891, 5.748, 11.781], [8.712, 0.802, 5.148], [2.412, 8.484, 11.047], [2.51, 1.845, 7.459], [9.177, 0.811, 9.669], [6.775, 6.288, 11.947], [0.259, 3.664, 11.07], [8.519, 2.73, 23.242], [2.91, 8.022, 19.194], [8.137, 11.387, 19.217], [9.652, 9.802, 19.352], [5.656, 2.816, 16.016], [8.488, 4.481, 21.287], [1.841, 2.705, 19.437], [8.538, 9.873, 14.475], [0.834, 9.716, 23.315], [4.34, 9.678, 19.62], [1.532, 11.417, 17.666], [4.373, 6.279, 19.601], [4.643, 6.218, 21.771], [8.522, 9.722, 23.251], [8.486, 11.469, 21.295], [0.949, 6.314, 15.994], [5.763, 4.472, 21.475], [3.273, 2.723, 23.253], [8.491, 7.98, 21.286], [4.344, 2.836, 19.694], [0.518, 7.974, 21.486], [2.964, 4.447, 19.235], [4.277, 4.534, 17.712], [7.117, 6.306, 19.366], [3.274, 9.713, 23.242], [7.232, 7.971, 22.868], [10.159, 9.944, 16.605], [9.899, 6.226, 21.773], [6.865, 4.581, 17.66], [1.875, 6.194, 19.347], [7.227, 4.476, 22.868], [3.239, 7.952, 21.293], [8.203, 7.966, 19.051], [2.999, 11.496, 19.222], [9.899, 9.721, 21.784], [3.233, 11.475, 21.297], [3.234, 4.462, 21.288], [3.272, 6.209, 23.248], [9.899, 2.724, 21.78], [0.832, 2.724, 23.31], [0.829, 6.224, 23.305], [7.23, 11.473, 22.876], [5.517, 9.664, 17.852], [7.57, 1.538, 14.644], [0.511, 4.474, 21.489], [1.983, 11.47, 22.885], [6.083, 9.719, 23.299], [0.512, 11.471, 21.502], [8.209, 4.529, 19.173], [5.612, 6.324, 17.793], [6.078, 6.222, 23.297], [8.914, 7.387, 14.734], [8.519, 6.23, 23.238], [0.42, 6.007, 17.968], [5.555, 2.954, 17.974], [7.095, 2.653, 19.307], [9.569, 4.411, 17.684], [1.982, 7.966, 22.878], [-0.039, 7.999, 15.945], [5.423, 10.223, 15.86], [4.642, 2.723, 21.777], [7.007, 9.731, 19.393], [6.08, 2.729, 23.3], [9.644, 2.467, 19.443], [4.583, 11.582, 17.919], [4.65, 9.717, 21.775], [0.406, 2.704, 17.854], [5.758, 11.473, 21.491], [1.626, 4.288, 17.538], [1.983, 4.47, 22.876], [5.764, 7.968, 21.477], [6.786, 8.067, 17.499], [1.715, 11.37, 14.649], [7.733, 11.223, 17.263], [1.857, 9.796, 19.544], [1.256, 8.192, 17.768], [6.11, 8.19, 14.365], [0.399, 8.873, 13.99], [8.112, 4.291, 15.266], [5.855, 1.293, 15.22], [8.85, 11.106, 15.858], [0.613, 9.854, 18.207], [3.23, 4.85, 15.199], [7.948, 1.027, 12.954], [9.311, 7.321, 17.465], [6.365, 0.257, 12.465], [9.645, 6.162, 19.666], [10.043, 2.023, 16.05], [4.22, 8.054, 17.636], [5.498, 6.152, 15.803]]}, "run_times": ["melt and quench of 2 cells with the learned potential PET-MAD, 64 runs (162 atoms): 1,942 to 4,843 s each on 4 vCPUs (AMD EPYC, Intel Xeon).", "r²SCAN relaxation, 128 runs (162 atoms): 213 to 3,487 s each on 16 vCPUs (AMD EPYC, Intel Xeon).", "HSE06 single point, 4 runs (162 atoms): 489 to 642 s each on 16 vCPUs (AMD EPYC)."]}